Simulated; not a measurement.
{"formula": "Ti12AuGa3", "space_group": "Pmmm", "property": "Bader charges", "method": {"name": "r²SCAN, with Bader's analysis of the density", "program": "our DFT code", "known_error": "In our tests on over 100 crystals, our DFT code's and VASP's mean charges of an element differed by 0.01 e in the median, and by about 0.3 e at most, in perchlorates, where our DFT code's match a calculation with all the electrons."}, "notes": ["Sites are numbered by element in the order of the structure's list, and are given only where an element's atoms differ by 0.05 e or more.", "A Bader charge is not an oxidation state: in a salt it's usually smaller, and in an alloy it also counts how the atoms share the space.", "Our own script averages the atoms' charges, and gives any maximum of the density on a bond between two like atoms of a non-metal or metalloid to those atoms.", "Electrons between the atoms, as in an electride, count as an atom's unless the density has a maximum there.", "The values leave out spin–orbit coupling."], "caution": "The crystal's structure or ground state is in some doubt; see the notes after the results.", "values": {"mean_charges_e": {"Ti": 0.65, "Au": -2.54, "Ga": -1.77}, "charges_of_unlike_sites_e": {"Ti1": 0.72, "Ti2": 0.58, "Ti3": 0.75, "Ti4": 0.56, "Ti5": 0.66}, "mean_basin_volumes_Å3": {"Ti": 13.6, "Au": 27.5, "Ga": 23.3}}, "structure": {"cell": {"a": 5.061, "b": 5.071, "c": 10.139}, "sites": [["Ti", "2i", 0.2515, 0, 0], ["Ti", "2j", 0.249, 0, 0.5], ["Ti", "2r", 0, 0.5, 0.1246], ["Ti", "2r", 0, 0.5, 0.3754], ["Ti", "4v", 0.5, 0.251, 0.2507], ["Au", "1f", 0.5, 0.5, 0], ["Ga", "1h", 0.5, 0.5, 0.5], ["Ga", "2q", 0, 0, 0.2494]], "relaxed_in": "r²SCAN", "starting_structure": "a calculated one from the Alexandria database"}, "ground_state": {"method": "r²SCAN", "program": "our DFT code", "energy_above_hull_meV_per_atom": 0, "magnetic_order": "antiferromagnetic", "kind_of_order_is_decided_in_this_method": false}, "notes_on_the_results": {"notes": ["The remaining notes are on the crystal's structure and ground state.", "The magnetic order is undecided, since the lowest states are too close to rank with confidence. DFT often gives a metal weak moments that the real one lacks, so this one's may not be real."]}, "run_times": {"this_property": ["Our DFT code, r²SCAN single point with Bader charges (32 atoms, 192 k-points, spin-polarised): 5.2 min on 16 vCPUs (AMD EPYC)."]}}